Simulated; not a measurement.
{"material": "amorphous Ge₁₆As₁₁Se₇₃", "family": "selector and phase-change alloys", "design": {"base": "Se", "second": "As", "second_percent": 11, "third": "Ge", "third_percent": 16, "fourth": null, "fourth_percent": 0}, "nominal_atomic_percent": {"As": 11.0, "Ge": 16.0, "Se": 73.0}, "method": "One cell of this glass, which learned potentials quenched from the melt and DFT then relaxed. One cell's values scatter about the glass's. The melts were cooled under a load, which was chosen to bring six trial glasses near their measured densities. So fast a quench leaves more disorder than a real glass has, and the composition may really crystallise or unmix. VASP then calculated the cells in r²SCAN+rVV10 at one k-point, without spin. A cell counts as relaxed if no force is over 0.15 eV/Å. A learned potential proposes how the ions follow a strain or a field, and directions in which it slides are pinned. That can leave one cell's modulus a fifth too high. The moduli are Voigt's averages, an upper bound. Neighbours are counted within 0.4 Å of the sum of their covalent radii but not across four-membered rings, and their means are over the atoms. The mean bond length averages each kind of bond's median. The formation energy is from the elements' crystals and molecules, whose runs had their own cutoff and k-meshes, with no correction. The electrons' responses are plain r²SCAN's. The spectrum is of independent electrons on a finer mesh, with the empty bands raised by HSE06's shift. Tauc's line is fitted where α is 100,000 to 400,000 per cm. The index is at 1550 nm, from that spectrum alone. The index leaves out the defects' absorption, below the Tauc gap or under 0.25 eV in r²SCAN. A nearly gapless cell's index can be a fifth from the others'.", "check_against_measurements": {"summary": "Against measurements on chalcogenide films and glasses, this method's mean error, and its root-mean-square error in a change, were: density 3% low and 4% (32 cases, and 1 with no value); Young's modulus 14% low and 20% (32 cases); index 7% high and 11% (18 cases); dielectric constant κ 4% high and 24% (8 cases, and 2 with no value); Tauc gap 22% low and 29% (27 cases). Over amorphous materials of all sorts, they were 1% high and 2% for 50 bond lengths, and 1% high and 13% for 53 coordination numbers. Between like materials the Tauc gap did no better than predicting no change. There were too few cases to judge dielectric constant κ. No formation energy or thermal conductivity was compared.", "properties": {"density": {"bar": "met", "least_change_taken_as_resolved": "10%"}, "Young's modulus": {"bar": "missed, with an error in a change of 20%, against a bar of 13% and 44% for predicting no change", "least_change_taken_as_resolved": "22%"}, "refractive index": {"bar": "missed, with an error in a change of 11%, against a bar of 3.5% and 22% for predicting no change", "least_change_taken_as_resolved": "13%"}, "mean bond length": {"bar": "missed, with an error in a change of 2.7% among films, against a bar of 2% and 22% for predicting no change", "least_change_taken_as_resolved": "4%"}, "mean coordination number": {"bar": "missed, with an error in a change of 13% (15% among films), against a bar of 10% and 69% for predicting no change", "least_change_taken_as_resolved": "17%"}}, "failed": {"Tauc gap, between like materials": "an error in a change of 29%, against a bar of 9% and 24% for predicting no change"}}, "atoms_in_the_cell": {"As": 12, "Ge": 16, "Se": 74}, "density_g_per_cm3": 4.326, "youngs_modulus_gpa": 13.967, "mean_coordination": 2.431, "mean_bond_length_angstrom": 2.393, "formation_energy_ev_per_atom": -0.092, "static_dielectric_constant": 8.549, "refractive_index": 2.588, "tauc_gap_ev": 1.67, "bulk_modulus_gpa": 11.136, "shear_modulus_gpa": 5.409, "electronic_dielectric_constant": 6.648, "hse06_gap_between_levels_at_gamma_ev": 1.81, "failures": [], "structure_from_the_learned_potential": {"cubic_cell_side_angstrom": 14.506, "positions_angstrom": {"As": [[7.481, 2.57, 0.785], [13.541, 11.945, 13.099], [9.499, 0.657, 3.196], [2.185, 3.787, 10.659], [9.559, 11.237, 7.8], [5.167, 0.7, 13.701], [4.318, 6.626, 11.512], [9.85, 5.877, 6.121], [10.379, 8.892, 7.566], [14.227, 4.647, 14.208], [0.336, 10.114, 1.145], [13.333, 4.547, 5.284]], "Ge": [[11.661, 10.348, 10.628], [0.471, 12.386, 4.035], [7.198, 11.808, 3.035], [7.982, 8.207, 1.687], [6.036, 0.05, 4.944], [7.81, 9.075, 12.68], [9.769, 9.53, 4.159], [1.889, 8.705, 7.743], [6.466, 14.08, 10.958], [12.694, 0.152, 2.544], [8.591, 1.74, 11.73], [4.63, 4.824, 0.12], [1.693, 1.405, 7.85], [13.989, 0.87, 14.336], [5.73, 10.606, 10.177], [4.325, 2.53, 5.697]], "Se": [[1.835, 13.605, 7.285], [14.152, 2.675, 12.816], [8.619, 5.071, 8.868], [10.279, 8.618, 2.055], [11.582, 1.349, 4.257], [6.459, 10.047, 1.61], [0.216, 4.964, 3.33], [11.841, 13.884, 8.897], [14.473, 13.796, 5.857], [5.232, 4.547, 12.364], [8.348, 0.509, 5.327], [12.788, 12.345, 3.099], [7.431, 6.819, 3.562], [11.651, 9.359, 5.55], [11.34, 9.306, 12.785], [7.325, 13.694, 1.561], [0.11, 4.015, 9.367], [10.072, 1.013, 8.526], [6.648, 1.864, 10.346], [0.276, 7.328, 3.485], [11.587, 12.455, 7.124], [11.73, 0.303, 0.37], [9.242, 2.893, 2.355], [8.875, 3.762, 5.542], [1.954, 2.751, 5.914], [0.007, 7.758, 1.143], [7.87, 3.196, 7.625], [7.698, 8.662, 5.019], [0.283, 1.201, 2.083], [4.981, 13.789, 1.134], [5.501, 12.251, 4.635], [2.992, 3.228, 0.862], [4.084, 9.068, 6.846], [2.966, 1.67, 13.632], [8.655, 3.469, 13.346], [10.881, 5.18, 8.21], [13.563, 11.769, 10.706], [0.675, 13.707, 13.148], [9.353, 11.857, 3.99], [0.238, 10.188, 6.891], [8.316, 14.001, 12.474], [3.455, 5.573, 9.55], [7.675, 7.168, 14.098], [6.603, 12.596, 9.123], [3.195, 1.861, 9.613], [2.244, 9.233, 10.049], [6.534, 8.619, 9.123], [10.586, 2.174, 10.487], [4.16, 7.947, 4.746], [11.949, 4.739, 0.543], [9.495, 10.596, 13.413], [11.42, 5.577, 4.285], [3.499, 11.166, 9.585], [13.482, 6.138, 12.43], [3.428, 5.799, 4.952], [3.719, 7.007, 0.404], [1.069, 6.459, 7.863], [8.306, 7.994, 10.603], [12.254, 8.714, 9.05], [5.865, 10.428, 12.538], [0.63, 10.13, 13.282], [14.049, 1.808, 8.78], [5.209, 0.79, 7.068], [2.612, 10.569, 1.979], [6.461, 4.59, 1.629], [9.615, 11.446, 10.143], [4.403, 13.67, 12.024], [5.252, 4.68, 6.099], [13.625, 6.63, 6.49], [1.991, 12.835, 2.24], [1.194, 10.213, 4.696], [2.376, 6.814, 12.997], [11.282, 5.277, 12.836], [4.84, 1.564, 3.574]]}}, "structure_relaxed_by_dft": {"cubic_cell_side_angstrom": 14.477, "positions_angstrom": {"As": [[7.558, 2.598, 0.645], [13.557, 11.924, 12.996], [9.427, 0.592, 3.158], [2.073, 3.808, 10.667], [9.512, 11.149, 7.904], [5.021, 0.747, 13.824], [4.321, 6.558, 11.576], [9.922, 5.854, 5.919], [10.267, 8.784, 7.643], [14.004, 4.722, 14.218], [0.332, 9.975, 1.159], [13.362, 4.56, 5.241]], "Ge": [[11.62, 10.229, 10.66], [0.499, 12.3, 4.021], [7.134, 11.799, 3.09], [7.968, 8.23, 1.697], [5.946, 0.091, 4.961], [7.831, 9.104, 12.69], [9.705, 9.494, 4.232], [1.946, 8.684, 7.736], [6.449, 14.158, 10.994], [12.641, 0.009, 2.569], [8.639, 1.853, 11.648], [4.597, 4.829, 0.198], [1.642, 1.432, 7.836], [13.887, 0.826, 14.285], [5.711, 10.658, 10.217], [4.31, 2.614, 5.754]], "Se": [[1.802, 13.596, 7.321], [13.979, 2.682, 12.842], [8.772, 5.15, 8.702], [10.256, 8.704, 2.088], [11.516, 1.256, 4.242], [6.385, 10.026, 1.683], [0.332, 4.723, 3.221], [11.812, 13.822, 8.987], [14.435, 13.706, 5.856], [5.074, 4.39, 12.415], [8.267, 0.541, 5.294], [12.713, 12.208, 3.256], [7.437, 6.777, 3.518], [11.579, 9.36, 5.64], [11.377, 9.277, 12.871], [7.303, 13.656, 1.572], [0.019, 4.026, 9.307], [10.166, 1.062, 8.452], [6.668, 1.943, 10.309], [0.74, 7.016, 3.242], [11.568, 12.349, 7.238], [11.679, 0.114, 0.38], [9.349, 2.805, 2.215], [8.943, 3.724, 5.404], [1.939, 2.857, 5.962], [0.075, 7.584, 1.009], [7.905, 3.288, 7.504], [7.624, 8.6, 5.016], [0.279, 1.009, 2.064], [4.926, 13.731, 1.241], [5.355, 12.275, 4.602], [2.905, 3.327, 1.014], [4.138, 9.048, 6.84], [2.805, 1.699, 13.818], [8.663, 3.635, 13.224], [11.016, 5.17, 7.996], [13.583, 11.58, 10.618], [0.576, 13.807, 12.856], [9.228, 11.821, 4.187], [0.311, 10.221, 6.934], [8.301, 14.134, 12.514], [3.425, 5.574, 9.586], [7.709, 7.175, 14.078], [6.591, 12.657, 9.174], [3.067, 1.846, 9.693], [2.316, 9.135, 10.056], [6.482, 8.653, 9.186], [10.626, 2.273, 10.396], [4.236, 7.991, 4.713], [11.647, 4.94, 0.291], [9.535, 10.593, 13.464], [11.54, 5.603, 4.102], [3.457, 11.152, 9.645], [13.537, 6.128, 12.293], [3.52, 5.809, 4.781], [3.793, 7.072, 0.402], [1.115, 6.442, 7.794], [8.254, 7.949, 10.644], [12.152, 8.543, 9.096], [5.902, 10.485, 12.576], [0.679, 10.134, 13.282], [13.954, 1.819, 8.711], [5.204, 0.863, 7.112], [2.609, 10.444, 1.985], [6.476, 4.521, 1.641], [9.586, 11.394, 10.245], [4.372, 13.744, 12.042], [5.281, 4.751, 6.11], [13.736, 6.69, 6.289], [1.844, 12.695, 2.051], [1.27, 10.166, 4.714], [2.369, 6.853, 13.03], [11.275, 5.262, 12.442], [4.747, 1.625, 3.616]]}}, "run_times": ["melt and quench on a learned NEP in LAMMPS, and an anneal on PET-MAD-S 1.6, 6 runs (97 to 102 atoms): 992 to 1,081 s each on 4 vCPUs (AMD EPYC).", "r²SCAN+rVV10 relaxation in VASP, 6 runs (97 to 102 atoms): 356 to 1,862 s each on 16 vCPUs (AMD EPYC, Intel Xeon).", "r²SCAN response to a field in VASP, 4 runs (97 to 102 atoms): 925 to 2,216 s each on 16 vCPUs (AMD EPYC, Intel Xeon).", "r²SCAN+rVV10 force constants in VASP, 4 runs (97 to 102 atoms): 570 to 854 s each on 16 vCPUs (AMD EPYC, Intel Xeon).", "r²SCAN+rVV10 elastic constants in VASP, 6 runs (97 to 102 atoms): 662 to 1,036 s each on 16 vCPUs (AMD EPYC, Intel Xeon).", "HSE06 levels in VASP, 4 runs (97 to 102 atoms): 138 to 190 s each on 16 vCPUs (AMD EPYC, Intel Xeon).", "r²SCAN optical spectrum in VASP, 4 runs (97 to 102 atoms): 364 to 664 s each on 16 vCPUs (AMD EPYC, Intel Xeon)."]}